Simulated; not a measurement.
{"formula": "RbNaTiBr6", "space_group": "P312", "property": "Bader charges", "method": {"name": "r²SCAN+rVV10, with Bader's analysis of the density", "program": "our DFT code", "known_error": "In our tests on over 100 crystals, our DFT code's and VASP's mean charges of an element differed by 0.01 e in the median, and by about 0.3 e at most, in perchlorates, where our DFT code's match a calculation with all the electrons."}, "notes": ["A Bader charge is not an oxidation state: in a salt it's usually smaller, and in an alloy it also counts how the atoms share the space.", "Our own script averages the atoms' charges, and gives any maximum of the density on a bond between two like atoms of a non-metal or metalloid to those atoms.", "The remaining notes are on the crystal's structure and ground state.", "The gap of a halide in r²SCAN+rVV10 is typically 25 to 35% too narrow, by our tests."], "values": {"mean_charges_e": {"Rb": 0.86, "Na": 0.87, "Ti": 1.97, "Br": -0.62}, "mean_basin_volumes_Å3": {"Rb": 29.3, "Na": 9.4, "Ti": 9.2, "Br": 41.3}}, "structure": {"cell": {"a": 7.176, "c": 6.987}, "sites": [["Rb", "1a", 0, 0, 0], ["Na", "1d", "1/3", "2/3", 0.5], ["Ti", "1f", "2/3", "1/3", 0.5], ["Br", "6l", 0.3921, 0.0401, 0.711]], "relaxed_in": "r²SCAN+rVV10", "starting_structure": "a calculated one from the Alexandria database"}, "ground_state": {"method": "r²SCAN+rVV10", "program": "our DFT code", "energy_above_hull_meV_per_atom": 68, "magnetic_order": "none"}, "notes_on_the_results": {"notes": ["The basins leave out 5% of the cell, where the density is under 0.001 electrons per bohr³."]}, "run_times": {"this_property": ["Our DFT code, r²SCAN+rVV10 single point with Bader charges (9 atoms, 150 k-points): 53 s on 4 vCPUs (Intel Xeon)."]}}